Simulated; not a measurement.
{"formula": "CuIrF6", "space_group": "P-1", "property": "surface energy and band edges", "of": {"face": "(0 1 0)", "termination": "F, with 2 F at 1.22 Å beneath it as cut"}, "method": {"name": "r²SCAN on a slab, with HSE06 for the band edges that are marked so", "program": "dft", "known_error": "Magnets with a gap are untested, and on ten faces of other crystals ionisation energies were on average 0.8 eV too low in r²SCAN and 0.4 eV off in HSE06, and up to 1.7 and 1.1 too low."}, "notes": ["The slab was started in the crystal's magnetic order, and no other was tried at the face.", "The moments are sizes, for each element's outermost atoms, however deep those lie. Each is within a sphere whose radius is about 0.4 of its atom's shortest bond, so a change in that bond at the face changes the value by that alone.", "The cut breaks 7.7 Cu–F (2.14 Å) bonds per nm², for the two new faces together.", "The slab's atoms weren't shaken in DFT, so any distortion that orders the orbitals at the face may have been missed. In our tests with a U on six faces whose ions have a choice of orbitals, shaking lowered two surface energies, by 12 and 23%.", "The slab is bare and stoichiometric. A learned potential (PET-OMat) chose its cut and starting positions, from which r²SCAN relaxed it, with its middle held. A reconstruction may have been missed.", "The values leave out spin–orbit coupling.", "The remaining notes are on the crystal's structure and ground state.", "The magnetic orders were compared without spin–orbit coupling, which is strong on Ir, and can change which is lowest.", "r²SCAN can choose the wrong magnetic order, or give one to a crystal that really has none."], "caution": "The crystal's structure or ground state is in some doubt; see the notes after the results.", "structure": {"cell": {"a": 4.848, "b": 4.959, "c": 5.358, "alpha": 62.77, "beta": 88.93, "gamma": 61.37}, "sites": [["Cu", "1a", 0, 0, 0], ["Ir", "1f", 0.5, 0, 0.5], ["F", "2i", 0.1099, 0.1411, 0.2586], ["F", "2i", 0.2461, 0.1533, 0.7529], ["F", "2i", 0.4194, 0.4725, 0.2614]], "relaxed_in": "r²SCAN", "starting_structure": "a calculated one, made by putting other elements into a structure from the Materials Project or the Crystallography Open Database and relaxing it with the learned potential PET-OMat", "slab": {"atoms": 160, "thickness_A": 18.7, "surface_cell": {"a": 7.29, "b": 14.32, "gamma": 84.3}}}, "values": {"surface_energy_J_per_m2": 0.24, "ionisation_energy_eV": 7.6, "electron_affinity_eV": 7.32, "ionisation_energy_hse06_eV": 8.92, "electron_affinity_hse06_eV": 6.85, "gap_at_face_eV": 0.29, "tensile_surface_stress_averaged_over_directions_N_per_m": 0.5, "outer_atoms_move_out_from_slab_middle_A": {"F": 0.01}, "moment_within_spheres_of_topmost_atoms_μB": {"Cu": 0.69, "Ir": 0.54}, "their_moment_within_spheres_in_the_crystal_μB": {"Cu": 0.75, "Ir": 0.53}}, "ground_state": {"method": "r²SCAN", "program": "dft", "energy_above_hull_meV_per_atom": 0, "magnetic_order": "ferromagnetic"}, "notes_on_the_results": {"notes": ["The remaining notes are on the crystal's structure and ground state.", "The crystal's relaxation began in space group R-3 with 8 atoms in the primitive cell, and didn't keep that symmetry.", "Without a U, the gap in r²SCAN of a compound with moments on an open d shell can be several times too narrow."]}, "run_times": {"this_property": ["The learned potential PET-OMat, first guess at the structure, which DFT may not use (32 atoms): 13 s on 4 vCPUs (AMD EPYC).", "The learned potential PET-OMat, screening and relaxations of candidate slabs, 4 runs: from 58 s (at most 96 atoms, 1 face) to 6.0 min (at most 96 atoms, 9 faces) on 16 vCPUs, summing to 14 min.", "r²SCAN relaxation in a fixed cell, 7 runs (spin-polarised, cell with vacuum): from 72 s (32 atoms, 20 k-points, 8 steps) to 17 min (160 atoms, 15 k-points, 6 steps) on 16 vCPUs (Intel Xeon), summing to 48 min.", "r²SCAN single point, 13 runs (spin-polarised): from 38 s (32 atoms, 12 k-points, cell with vacuum) to 20 min (160 atoms, 32 k-points, cell with vacuum) on 16 vCPUs (Intel Xeon), summing to 57 min.", "r²SCAN single point with band energies, 4 runs (spin-polarised): from 13 s (8 atoms, 6×6×6 k-mesh, bands at 1 k-point) to 22 min (160 atoms, 32 k-points, bands at 17 k-points, cell with vacuum) on 16 vCPUs (Intel Xeon), summing to 42 min.", "r²SCAN single point with band energies (8 atoms, 80 k-points, bands at 1 k-point, spin-polarised): 12 s on 4 vCPUs (Intel Xeon).", "HSE06 single point with band energies (8 atoms, 80 k-points, bands at 6 k-points, spin-polarised): 50 s on 16 vCPUs (Intel Xeon).", "HSE06 single point, 2 runs (96 atoms, 6 k-points, spin-polarised, cell with vacuum): 19 to 26 min each on 32 vCPUs (Intel Xeon).", "HSE06 single point (32 atoms, 12 k-points, spin-polarised, cell with vacuum): 5.0 min on 16 vCPUs (Intel Xeon).", "Together these used 68 vCPU-hours.", "These runs were for 3 cuts of its faces together."]}}